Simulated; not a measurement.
{"material": "perovskite CaTiO₃ with 1 Y for Ti and 1 F for O in 8 formula units, in the lowest arrangement found, stress-free", "wanted": "its permittivity, soft modes and gap, as a capacitor's dielectric", "series": ["perovskite ATiO₃ with 1 Y for Ti and 1 F for O in 8 formula units, in the lowest arrangement found, stress-free: A changes", "perovskite CaTiO₃ with 1 M for Ti and 1 F for O in 8 formula units, in the lowest arrangement found, stress-free: M changes", "perovskite CaTiO₃ with 1 Y for Ti in 8 formula units, made neutral, in the lowest arrangement found, stress-free: what makes it neutral changes"], "method": "Plane-wave PAW DFT in VASP 6.6.1 (a patched build, r10), at 0 K and without spin, in a neutral periodic cell, Ca₈Ti₇YO₂₃F. It has a cutoff of 600 eV, mostly the GW potentials, a correction for Pulay stress, and 8 k-points, moved a quarter of a step off Γ. The learned potential PET-MAD relaxed all 3 distinct arrangements of the added and missing atoms. It then searched for distortions from 40 shaken starts, and PBEsol relaxed its lowest 3 minima and went on from the lowest. Each functional relaxed the atoms and the lattice itself, and went on downhill wherever a vibration at Γ was unstable, alone or with a strain, whose stiffness was taken from the learned potential. So only distortions with this cell's period were tried. PBEsol then relaxed the cell again from forms in which some or all of its oppositely polarised chains of octahedra were made parallel. None ended in another form of this phase that was clearly lower. Force constants are by central differences: along all 117 directions in PBEsol, and along the soft and polar ones (17 in r²SCAN+rVV10 and 21 in the LDA) in the others, with PBEsol's between the rest. Optical permittivities and Born charges are by perturbation theory, which VASP doesn't have for meta-GGAs. So each permittivity that is labelled r²SCAN+rVV10 has that functional's structure and forces, but PBEsol's optical part and Born charges on that structure. For fields of 1 MV/cm, the atoms are relaxed at fixed strain under the field's forces on their zero-field Born charges, with the symmetry that the field leaves. Gaps are on a finer mesh through Γ. A hybrid's is for the r²SCAN+rVV10 structure, as PBEsol's gap there plus the hybrid's change from it on a coarse mesh. The dielectric-dependent hybrid is PBE0 with its share of exact exchange set to 1 over PBEsol's mean optical permittivity there.", "definitions": "Permittivities are relative and at fixed strain, for one domain with classical ions at 0 K, and have no part from moving walls, hopping defects or carriers. a, b and c are the conventional axes of the ideal perovskite structure, as this cell deforms them. Where it shears them, values along a, b and c are along the three perpendicular directions that lie nearest to them. A mean is a third of the trace. A numerical range is for every force constant being 0.1 eV/Å² stiffer or softer, and a permittivity is given as over a value where a direction that carries a dipole is too flat to resolve. The permittivity between two fields is the change in electric displacement over the change in field, each applied to the relaxed cell. An axis's soft mode is the lowest transverse vibration that gives at least a tenth of the ions' permittivity along it, or else the one that gives most. Where several give about a tenth, a slight change in the forces can change which that is. A negative frequency is an imaginary one. A polar distortion is one that allows a polarisation which the ions on their ideal sites wouldn't, and may be only a dopant's off-centring. Shifts are from the nearest ideal sites, less the anions' mean shift. Their polarisation has no part from the electrons, and includes that of the atoms that move around a dopant or vacancy, which isn't ferroelectricity. Space groups hold within 0.012 Å, and coordinations are Hoppe's effective ones. A cell's framework is the bonds of the cations on Ti's sites, up to 1.3 times each one's mean length. The cell counts as its phase while it keeps most of the ideal framework's bonds, gains few others, and keeps roughly its shape, so it may be tilted, distorted, or rebuilt around a dopant.", "known_errors": ["Against measurements, where the first method is judged by marks that were set beforehand. In these checks alone, a cell with any polar distortion counts as having a 1/ε of 0, since none of the measured crystals is ferroelectric.", "1/ε of titanates and KTaO₃ at room temperature, in r²SCAN+rVV10, PBEsol and the LDA: 5 values are off by a mean 46%, 61% and 32%, or with signs −43%, −61% and −12% (mark 20%). That misses. Scored again afterwards, with each polar cell's own permittivity: 5 values are off by a mean 36%, 42% and 32%, or with signs −33%, −41% and −12%.", "1/ε of rutile, titanates and BaZrO₃ under 50 K, in r²SCAN+rVV10, PBEsol and the LDA: 6 values are off by a mean 32%, 49% and 31%, or with signs −27%, −49% and −2.7% (mark 20%). That misses.", "1/ε between undoped oxides or their axes, in r²SCAN+rVV10, PBEsol and the LDA: 20 changes are off by 23%, 24% and 26% of their mean size (mark 50%); the sign is right in 20, 20 and 20 of 20 (mark 80%). That passes. Scored again afterwards, with each polar cell's own permittivity: 20 changes are off by 24%, 26% and 26% of their mean size; the sign is right in 20, 19 and 20 of 20.", "1/ε with doping or alloying, in rutile, perovskites and MgO, where Al in rutile has only a sign, in r²SCAN+rVV10, PBEsol and the LDA: 7 changes are off by 132%, 122% and 136% of their mean size (mark 50%); the sign is right in 8, 5 and 7 of 10 (mark 80%). That misses. Scored again afterwards, with each polar cell's own permittivity: 7 changes are off by 62%, 72% and 63% of their mean size; the sign is right in 8, 6 and 7 of 10.", "Whether a crystal, alloy or strained film is ferroelectric when cold, in r²SCAN+rVV10, PBEsol and the LDA: it's right in 17, 15 and 17 of 19 (mark 80%). That passes.", "SrTiO₃'s permittivity between ±1 MV/cm at room temperature, from a fit that is probably extrapolated, and which of two directions in rutile a field lowers more, in r²SCAN+rVV10, PBEsol and the LDA: 1 value is off by 39%, 54% and 17%, or with signs 39%, 54% and 17% (mark 30%); the sign is right in 1, 1 and 1 of 1 (mark 100%). That misses.", "Undoped oxides' soft modes at room temperature, in r²SCAN+rVV10, PBEsol and the LDA: 11 values are off by a mean 17%, 27% and 15%, or with signs −14%, −27% and −9% (mark 15%). That misses.", "Undoped oxides' lattice constants at room temperature, in r²SCAN+rVV10, PBEsol and the LDA: 12 values are off by a mean 0.2%, 0.3% and 1.2%, or with signs −0.2%, −0.3% and −1.2% (mark 0.5%). That passes.", "Undoped oxides' optical permittivity, which for the first method is PBEsol's on its structure, in r²SCAN+rVV10, PBEsol and the LDA: 7 values are off by a mean 15%, 16% and 15%, or with signs 15%, 16% and 15% (mark 10%). That misses.", "Undoped oxides' gaps, mostly optical ones, in HSE06, the dielectric-dependent hybrid, r²SCAN+rVV10, PBEsol and the LDA: 18 values are off by a mean 8%, 6%, 29%, 42% and 40%, or with signs −2.6%, 3.0%, −29%, −42% and −40% (mark 10%); 11 changes are off by 38%, 20%, 38%, 48% and 43% of their mean size (mark 50%); the sign is right in 10, 11, 10, 9 and 10 of 11 (mark 80%). That passes.", "Undoped CaTiO₃'s permittivity in r²SCAN+rVV10 is about 290 to 590 along its axes, against a measured 170 at room temperature (quoted by Železný and others).", "A ferroelectric cell's permittivity is that of one frozen domain. So a dopant or strain that makes it more polar can lower it here, and yet raise it at room temperature, by bringing the Curie point nearer. No such permittivity has a check against measurements.", "A finer k-mesh moved a soft mode's force constant by up to 0.1 eV/Å² in rutile, anatase and SrTiO₃, which is about 3% of a permittivity of 100, and 30% of one of 1,000. Equivalent axes can differ by as much. Four cases were repeated whole on finer meshes, which moved their gaps by under 1%.", "In the first 63 repeats in Quantum ESPRESSO, with other potentials, PBEsol's 1/ε differed by a median 3%. Soft crystals differed more: KTaO₃'s permittivity was about 330 here and 2,500 there, and BaO's 109 and 75.", "A doped cell is one arrangement, and not an average over them. So the arrangement, and the cell's shape, can decide the sign of a change, and of a trend with the share.", "The learned potential slightly favours polar forms. Of the first 135 cells that were searched again from another seed, two ended lower, by 1 and 4 meV per formula unit. "], "doubts": ["Some of these results are doubtful; see the notes after them."], "static_permittivity_along_a_b_c": {"r²SCAN+rVV10": [76.7, 72.1, 72.9], "PBEsol": [86.4, 78.9, 77.1], "LDA": [84.7, 59.9, 66.9]}, "mean_static_permittivity": {"r²SCAN+rVV10": 73.9, "PBEsol": 80.8, "LDA": 70.5}, "principal_static_permittivities": {"r²SCAN+rVV10": [65.4, 74.5, 81.7], "PBEsol": [67.9, 85.9, 88.7], "LDA": [57.9, 68.7, 84.9]}, "optical_permittivity_along_a_b_c": {"PBEsol on the r²SCAN+rVV10 structure": [5.52, 5.33, 5.55], "PBEsol": [5.51, 5.3, 5.52], "LDA": [5.64, 5.43, 5.65]}, "along a (the most polarisable axis in PBEsol)": {"static_permittivity's_numerical_range": {"r²SCAN+rVV10": [73.1, 80.9], "PBEsol": [81.5, 92.3], "LDA": [80.5, 89.6]}, "permittivity_between_fields_of_±1_MV_per_cm": {"r²SCAN+rVV10": 106, "PBEsol": 156, "LDA": 126}, "polarisation_gained_in_each_field_uC_per_cm2": {"r²SCAN+rVV10": [13.32, 5.2], "PBEsol": [21.98, 5.48], "LDA": [16.4, 5.67]}, "energy_stored_in_each_field_J_per_cm3": {"r²SCAN+rVV10": [6.83, 2.43], "PBEsol": [9.43, 2.5], "LDA": [8.38, 2.61]}}, "soft_mode_along_a_b_c_per_cm": {"r²SCAN+rVV10": [102, 97, 94], "PBEsol": [92, 85, 85], "LDA": [96, 114, 139]}, "its_share_of_the_ions'_permittivity": {"r²SCAN+rVV10": [0.14, 0.2, 0.1], "PBEsol": [0.31, 0.33, 0.28], "LDA": [0.28, 0.12, 0.12]}, "the_cell's_lowest_and_highest_optical_vibration_per_cm": {"PBEsol": [85, 798]}, "gap_eV": {"r²SCAN+rVV10": 2.93, "PBEsol": 2.56, "LDA": 2.47, "HSE06": 4.11, "dielectric-dependent hybrid": 4.23}, "dielectric-dependent_hybrid's_share_of_exact_exchange": 0.183, "space_group": {"r²SCAN+rVV10": "P1, with a polar distortion", "PBEsol": "P1, with a polar distortion", "LDA": "P1, with a polar distortion"}, "a_b_c_A": {"r²SCAN+rVV10": [3.858, 3.874, 3.853], "PBEsol": [3.849, 3.872, 3.85], "LDA": [3.81, 3.824, 3.81]}, "angles_deg": {"r²SCAN+rVV10": [89.6, 88.7, 90.0], "PBEsol": [89.5, 88.6, 90.0], "LDA": [89.6, 88.5, 90.0]}, "volume_per_formula_unit_A3": {"r²SCAN+rVV10": 57.57, "PBEsol": 57.35, "LDA": 55.5}, "mean_polar_shift_of_Ti_along_a_b_c_A": {"r²SCAN+rVV10": [-0.062, 0.014, 0.061], "PBEsol": [-0.06, 0.012, 0.066], "LDA": [-0.046, 0.013, 0.052]}, "polarisation_of_the_ions'_shifts_by_formal_charges_uC_per_cm2": {"r²SCAN+rVV10": 9.4, "PBEsol": 9.6, "LDA": 7.5}, "mean_angle_at_the_anions_that_join_octahedra_deg": {"r²SCAN+rVV10": 150.7, "PBEsol": 150.3, "LDA": 149.8}, "what_explains_them_in_r²SCAN+rVV10": {"by_element": {"Ca": {"mean_bond_A": 2.441, "shortest_bond_A": 2.272, "coordination": 7.1, "largest_shift_A": 0.35, "mean_PBEsol_born_charge_along_a_b_c_e": [2.43, 2.47, 2.43]}, "Ti": {"mean_bond_A": 1.944, "shortest_bond_A": 1.787, "coordination": 5.5, "largest_shift_A": 0.22, "mean_PBEsol_born_charge_along_a_b_c_e": [6.15, 5.94, 6.22]}, "Y": {"mean_bond_A": 2.17, "shortest_bond_A": 2.147, "coordination": 6.0, "largest_shift_A": 0.05, "mean_PBEsol_born_charge_along_a_b_c_e": [4.97, 3.87, 4.83]}, "O": {"largest_shift_A": 0.73, "mean_PBEsol_born_charge_along_a_b_c_e": [-2.88, -2.74, -2.89]}, "F": {"largest_shift_A": 0.72, "mean_PBEsol_born_charge_along_a_b_c_e": [-1.26, -2.15, -1.41]}}, "framework's_bonds": {"ideal": 48, "lost": 0, "new": 0}, "valence_edge": {"over_the_mean_potential_at_the_oxygen_cores_eV": 121.81, "elements'_shares": {"O": 0.9, "Y": 0.05}}, "conduction_edge": {"over_the_mean_potential_at_the_oxygen_cores_eV": 124.74, "elements'_shares": {"Ti": 0.92, "O": 0.05}}}, "changes": {"from": "perovskite CaTiO₃, stress-free", "1000 over the mean static permittivity": {"r²SCAN+rVV10": 11.5, "PBEsol": 12.2, "LDA": 9.0, "methods_agree_on_the_sign": "yes", "note": "In PBEsol this change is only an estimate, since a direction in the cell that it's compared with is too flat to resolve. With a force constant of 0.02 eV/Å² there, 1000 over that cell's permittivity is 0.2, but it could be from 0 to 0.9."}, "the permittivity between fields of ±1 MV/cm along the most polarisable axis": {"r²SCAN+rVV10": -85.0, "PBEsol": -52.0, "LDA": -23.0, "methods_agree_on_the_sign": "yes"}, "the gap, in eV": {"r²SCAN+rVV10": 0.09, "PBEsol": 0.13, "LDA": 0.05, "HSE06": 0.14, "dielectric-dependent hybrid": 0.37, "methods_agree_on_the_sign": "yes"}}, "r²SCAN+rVV10_structure": {"cell_A": [[7.716, 0.0, 0.086], [0.0, 7.747, 0.029], [0.086, 0.029, 7.705]], "fractional_positions": {"Ca": "0.9735 0.0089 0.9824; 0.9650 0.9972 0.4773; 0.0012 0.4901 0.0426; 0.0157 0.5059 0.5093; 0.4739 0.0157 0.9956; 0.4953 0.9909 0.4558; 0.5320 0.4941 0.0220; 0.5271 0.5017 0.5254", "Ti": "0.2462 0.2481 0.2684; 0.2321 0.2638 0.7612; 0.2487 0.7413 0.2435; 0.7460 0.2470 0.2542; 0.7416 0.2541 0.7512; 0.7452 0.7492 0.2513; 0.7499 0.7561 0.7607", "Y": "0.2491 0.7466 0.7534", "O": "0.2159 0.2048 0.9979; 0.9993 0.2893 0.2879; 0.2280 0.0140 0.3143; 0.2843 0.3111 0.4998; 0.0083 0.1829 0.7134; 0.2137 0.8327 0.0168; 0.0022 0.7159 0.2882; 0.2730 0.5065 0.1844; 0.3081 0.7090 0.4775; 0.9825 0.7914 0.6876; 0.1672 0.4836 0.7887; 0.7885 0.2788 0.0003; 0.5015 0.2191 0.2164; 0.7897 0.0010 0.2248; 0.7124 0.2049 0.4998; 0.5019 0.2937 0.7899; 0.7115 0.9928 0.7994; 0.8023 0.7094 0.9975; 0.5088 0.7901 0.1972; 0.7131 0.4977 0.2741; 0.7039 0.7787 0.4919; 0.5187 0.6810 0.7898; 0.7883 0.4834 0.7015", "F": "0.3346 0.0173 0.7069"}}, "notes_on_the_results": {"doubts": ["In PBEsol a field of 1 MV/cm seems to switch the cell to another polarisation or form, which may even lie slightly lower, so the permittivity between the fields includes that jump, and may not be reversible.", "In r²SCAN+rVV10 and the LDA a field of 1 MV/cm polarises it over 50% more than its static permittivity would, so it's probably driven into or near another form, and may not come back.", "In r²SCAN+rVV10, PBEsol and the LDA the cell is polar, so its permittivity may be a frozen ferroelectric's, and far from that at room temperature."]}, "run_times": ["a search with the learned potential PET-MAD (40 atoms): 226 s on 16 vCPUs (Intel Xeon).", "PBEsol relaxation in VASP, 7 runs (40 atoms): 307 to 1,214 s each on 32 vCPUs (AMD EPYC, Intel Xeon).", "PBEsol forces on displaced atoms in VASP, 13 runs (40 atoms): 1,215 to 2,269 s each on 32 vCPUs (AMD EPYC, Intel Xeon).", "r²SCAN+rVV10 relaxation in VASP (40 atoms): 841 s on 32 vCPUs (AMD EPYC).", "PBEsol permittivity and Born charges by perturbation theory in VASP, 2 runs (40 atoms): 1,276 to 1,594 s each on 32 vCPUs (AMD EPYC).", "r²SCAN+rVV10 forces on displaced atoms in VASP, 6 runs (40 atoms): 1,061 to 1,831 s each on 32 vCPUs (AMD EPYC, Intel Xeon).", "r²SCAN+rVV10 relaxation under constant forces in VASP, 5 runs (40 atoms): 534 to 1,568 s each on 32 vCPUs (AMD EPYC).", "PBEsol relaxation under constant forces in VASP, 2 runs (40 atoms): 446 to 1,231 s each on 32 vCPUs (AMD EPYC, Intel Xeon).", "LDA relaxation in VASP (40 atoms): 321 s on 32 vCPUs (Intel Xeon).", "LDA forces on displaced atoms in VASP, 4 runs (40 atoms): 316 to 1,898 s each on 32 vCPUs (AMD EPYC, Intel Xeon).", "LDA permittivity and Born charges by perturbation theory in VASP (40 atoms): 1,102 s on 32 vCPUs (AMD EPYC).", "LDA relaxation under constant forces in VASP, 2 runs (40 atoms): 376 to 1,221 s each on 32 vCPUs (AMD EPYC).", "r²SCAN+rVV10 levels on a fine mesh in VASP (40 atoms): 688 s on 32 vCPUs (Intel Xeon).", "PBEsol levels on a fine mesh in VASP, 2 runs (40 atoms): 554 to 1,155 s each on 32 vCPUs (AMD EPYC).", "LDA levels on a fine mesh in VASP (40 atoms): 519 s on 32 vCPUs (AMD EPYC).", "HSE06 single point in VASP (40 atoms): 904 s on 32 vCPUs (AMD EPYC).", "dielectric-dependent hybrid single point in VASP (40 atoms): 799 s on 32 vCPUs (AMD EPYC)."]}